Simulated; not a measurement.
{"formula": "Hf2Ni2Ir2ZnAl", "space_group": "P-4m2", "property": "Mössbauer parameters", "of": {"nucleus": "193Ir"}, "method": {"name": "r²SCAN", "program": "dft", "known_error": "These runs use's own PAW data, which differ from the ground state's."}, "notes": ["Spin–orbit coupling is left out, which can move the gradients at and beside Hf and Ir. In our tests it moved some heavy elements' by next to nothing, and Bi's in Bi₂Se₃ by over half.", "Where the asymmetry is near 1, the signs and Vzz's axis say little."], "structure": {"cell": {"a": 4.368, "c": 6.197}, "sites": [["Hf", "1a", 0, 0, 0], ["Hf", "1c", 0.5, 0.5, 0.5], ["Ni", "2g", 0, 0.5, 0.2495], ["Ir", "2g", 0, 0.5, 0.7438], ["Zn", "1b", 0.5, 0.5, 0], ["Al", "1d", 0, 0, 0.5]], "relaxed_in": "r²SCAN", "starting_structure": "a calculated one from the Open Quantum Materials Database"}, "values": {"sites": {"Ir": {"isomer_shift_mm_per_s": 1.43, "quadrupole_splitting_mm_per_s": -0.16, "Vzz_1e21_V_per_m2": -0.94, "asymmetry": 0.82, "Vzz_axis": "at right angles to c"}}}, "ground_state": {"method": "r²SCAN", "program": "dft", "energy_above_hull_meV_per_atom": 58, "magnetic_order": "none"}, "notes_on_the_results": {"notes": ["The parameters are for atoms at rest. Velocities are for the γ ray of 73 keV. The splitting has the sign of eQVzz, for the ground level's tabulated quadrupole moment Q of +751 mb (Stone, IAEA, INDC(NDS)-0833, 2021).", "At Ir, a coarser mesh of k-points changes the quadrupole splitting by 0.03 mm/s.", "By Löwdin's projections in the DFT code, Ir's d orbitals hold 8.13 electrons, and dxy + dx²−y² − (dxz + dyz)/2 − dz² is +0.04, with z along the axis of Vzz. These counts move charge from anions to cations, so they compare only between sites with like neighbours, and to about 0.03 electron. A positive imbalance makes Vzz more positive, but uneven p orbitals, which aren't counted, often outweigh it.", "The isomer shift is against Ir metal, from the density at the nucleus by a straight line that is fitted to the measured shifts of 7 sites. So few sites make the known error itself unsure, and five of them are complex ions, which we calculated in salts of our own choice."]}, "run_times": {"this_property": ["r²SCAN single point with electric field gradients (8 atoms, 3,380 k-points): 73 s on 4 vCPUs (Intel Xeon).", "r²SCAN single point with electric field gradients on a coarser k-mesh as a check (8 atoms, 1,694 k-points): 56 s on 4 vCPUs (Intel Xeon).", "r²SCAN single point (8 atoms, 720 k-points): 53 s on 4 vCPUs (AMD EPYC).", "Together these used 12 vCPU-minutes."]}}